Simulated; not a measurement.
{"formula": "LiBaAlAs2", "space_group": "C2/m", "property": "band gap", "method": {"name": "HSE06, without phonons or spin–orbit coupling, but for the values that name the coupling", "program": "dft", "known_error": "In our tests on 150 semiconductors to which it gave 1 to 4 eV, HSE06 missed the measured gap by 0.3 eV on average, and was up to about 1 eV too narrow in ionic ones."}, "notes": ["HSE06's band edges were sought on its k-mesh, at points where the ground state's bands lie at or near their edges, and where its own levels pointed to a narrower gap. So a place that symmetry doesn't fix is usually taken from those bands, and is only rough.", "In our tests on 16 gaps under 4 eV, HSE06 with the coupling was 0.2 eV narrower than measured on average, and it can be 1 eV narrower in an ionic crystal.", "Coordinates of k are in the reciprocal axes of the conventional cell."], "values": {"band_gap_eV": 1.28, "gap_type": "indirect", "valence_top_at": "near k = (0.58, 0, −0.15)", "conduction_bottom_at": "zone-boundary point k = (1, 0, 0)", "least_direct_gap_eV": 1.39, "least_direct_gap_at": "near k = (0.77, 0, −0.13)", "band_gap_with_spin_orbit_eV": 1.23}, "structure": {"cell": {"a": 13.433, "b": 4.198, "c": 10.174, "beta": 122.48}, "sites": [["Li", "4i", 0.1486, 0, 0.432], ["Ba", "4i", 0.3213, 0, 0.8544], ["Al", "4i", 0.468, 0, 0.3253], ["As", "4i", 0.054, 0, 0.8343], ["As", "4i", 0.3371, 0, 0.4238]], "relaxed_in": "r²SCAN", "starting_structure": "a calculated one from the Alexandria database"}, "ground_state": {"method": "r²SCAN", "program": "dft", "energy_above_hull_meV_per_atom": 19, "band_gap_eV": 1.01, "magnetic_order": "none"}, "notes_on_the_results": {"notes": ["The gap with spin–orbit coupling is HSE06's, less the 0.05 eV that the coupling takes from the gap in r²SCAN on this structure.", "The remaining notes are on the crystal's structure and ground state.", "The crystal lies 19 meV per atom above another structure of this formula, one from our own calculations in space group I-4m2."]}, "run_times": {"this_property": ["HSE06 single point with band energies (10 atoms, 81 k-points, bands at 8 k-points): 28 s on 16 vCPUs (Intel Xeon).", "r²SCAN+SOC single point with band energies (10 atoms, 48 k-points, with a search for the band edges over many further k-points): 18 s on 16 vCPUs (Intel Xeon).", "Together these used 12 vCPU-minutes.", "Of these, the runs added for a study of the band edges with spin–orbit coupling (methods run: r²SCAN+SOC) used 4.8 vCPU-minutes.", "A calculation may also rest on runs that weren't added for it."]}}